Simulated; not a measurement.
{"formula": "Zn2SnGeP4", "space_group": "I-4", "property": "large polarons", "method": {"name": "r²SCAN, by Fröhlich's model and Feynman's solution of it, from the band masses, the Born charges and the vibrations at Γ", "program": "dft", "known_error": "In our tests on six simple semiconductors and halides, the electrons' coupling lay within 20% of the value that follows from measurements in five (listed by Devreese, arXiv:cond-mat/0004497) and was half of it in CuCl (whose measured phonon we took from memory), and holes, edges of d or f bands and compounds of Pb, Bi or Po weren't tested."}, "notes": ["Spin–orbit coupling is left out. Where an edge is made of the levels of Sn, other than s levels, it can change that carrier's mass severalfold, and the other values change with the mass.", "Masses are in electron masses, at the polar phonons' energy from each band edge, and α is the Fröhlich coupling. The model leaves out short-range forces, which can trap a carrier whatever its α.", "Here k is in the reciprocal vectors of the cell that is given.", "The remaining notes are on the crystal's structure and ground state.", "The gap in r²SCAN is typically 20 to 30% too narrow, by our tests."], "caution": "Some of these results are doubtful; see the notes after them.", "structure": {"cell": {"a": 5.548, "c": 11.037}, "sites": [["Zn", "2a", 0, 0, 0], ["Zn", "2c", 0, 0.5, 0.25], ["Sn", "2b", 0, 0, 0.5], ["Ge", "2d", 0, 0.5, 0.75], ["P", "8g", 0.2349, 0.2417, 0.8694]], "relaxed_in": "r²SCAN", "starting_structure": "a calculated one from the Open Quantum Materials Database"}, "values": {"electron_frohlich_coupling": 0.137, "electron_polaron_binding_meV": 5.9, "electron_polaron_mass_m_e": 0.27, "hole_frohlich_coupling": 0.19, "hole_polaron_binding_meV": 8.1, "hole_polaron_mass_m_e": 0.42, "mean_longitudinal_polar_phonon_meV": 43}, "ground_state": {"method": "r²SCAN", "program": "dft", "energy_above_hull_meV_per_atom": 7, "magnetic_order": "none"}, "notes_on_the_results": {"notes": ["ε∞ is 10.58 and ε₀ is 12.6, and 1/ε∞ − 1/ε₀, as a mean over directions, is 0.0151. The longitudinal polar modes that screen most lie at about 44 meV.", "Electrons, at the zone-boundary point k = (0.5, 0.5, 0): the conductivity mass is 0.26, and α uses ⟨√m⟩² = 0.26. Summed over the polar modes, α is 0.14, and with a mean phonon of 43 meV the length √(ħ/2mω) is 18.7 Å. The polaron is bound by 5.9 meV, and its mass is 0.27. Another valley at a point near k = (0.13, 0.01, 1), 0.13 eV further from the gap, is left out.", "Holes, at Γ: the conductivity mass is 0.41, and α uses ⟨√m⟩² = 0.49, over 3 bands. Summed over the polar modes, α is 0.19, and with a mean phonon of 43 meV the length √(ħ/2mω) is 13.5 Å. The polaron is bound by 8.1 meV, and its mass is 0.42. By direction and band, the masses run from about 0.091 to 2.6 or more, so one mass stands for them only roughly.", "Each band within 0.12 eV of an edge is calculated out to 0.4 Å⁻¹ from it, and interpolated smoothly between the calculated directions. The conductivity mass is from the carriers' mean squared speed in those bands, by Boltzmann's weights. Their kT is set to two fifths of the phonons' energy, so that a parabolic band's current would be carried at that energy.", "For the coupling and the range of masses, a band is taken as a parabola in each direction, which understates α and the polaron's mass where it flattens further out. Where it doesn't reach the phonons' energy, the parabola is fitted where it comes nearest to that, and is rough. In the coupling, a split-off band counts by its Boltzmann factor at 300 K, or is left out if it's over 0.04 eV away and flat in some direction. A polaron's mass is the conductivity mass times the factor that Feynman's whole solution gives for the ellipsoid that best fits its band.", "With so narrow a calculated gap, ε∞ and a light band's mass can be far off, and the polarons' values with them."]}, "run_times": {"this_property": ["r²SCAN DFPT Γ-point phonons, permittivity and Born charges with their ground state (8 atoms, 5×5×5 k-mesh, 6×6×6 k-mesh for the field's response in a reduced basis): 3.5 min on 16 vCPUs (AMD EPYC).", "r²SCAN single point with band energies, 6 runs (8 atoms, 4×4×4 k-mesh): from 6 s (bands at 10 k-points) to 30 s (bands at 169 k-points) on 4 vCPUs, summing to 71 s.", "Together these used 61 vCPU-minutes."]}}